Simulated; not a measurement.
{"formula": "SrAgSBr", "space_group": "R-3m", "property": "relaxed structure and formation energy", "method": {"name": "r²SCAN+rVV10", "program": "dft", "known_error": "On layered crystals in our tests, it missed measured formation enthalpies by 0.08 eV per atom and volumes by 1.9% on average. Its competing phases and elements may have used any of our builds. Put on one zero, their energies agreed within 0.13 meV per atom in nine of ten, but about one magnetic run in fifty ended in another state."}, "notes": ["A learned potential took the relaxation's first steps, and DFT finished it. No distortion of lower symmetry was looked for, except any that an order of spins or orbitals brings, so the crystal may be unstable against one.", "The hull is built from a list of measured and predicted phases of these elements, in the same method. Most of those were relaxed by a learned potential and then loosely by DFT, which in a few left the potential's cell as it was.", "In our tests the cohesive energies of 22 transition metals missed by 0.4 eV per atom on average, and a compound carries its elements' errors in proportion.", "Our list of phases has no other structure of this formula, so none was compared.", "r²SCAN+rVV10 puts Cu's and Ag's filled d levels too high, so such a compound's gap is typically 0.6 to 1.1 eV too narrow, and can close."], "values": {"formation_energy_eV_per_atom": -1.536, "energy_above_hull_meV_per_atom": 35, "cohesive_energy_eV_per_atom": 3.95, "band_gap_eV": 2.06, "gap_is_direct": false, "least_direct_gap_eV": 2.07, "density_g_per_cm3": 4.74, "volume_Å3_per_atom": 26.95, "magnetic_order": "none", "dimensions_of_bonding": 2, "is_polar": false, "nearest_neighbours_Å": {"Ag–S": 2.64, "Sr–S": 2.99, "Sr–Br": 3.01}, "neighbours": {"Ag": "4 S (1 at 2.64 and 3 at 2.68 Å) and 3 Ag at 3.02 Å [AgS₄ tetrahedron]", "Sr": "3 S at 2.99 Å and 3 Br at 3.01 Å [SrS₃Br₃ octahedron]", "S": "4 Ag (1 at 2.64 and 3 at 2.68 Å) and 3 Sr at 2.99 Å", "Br": "3 Sr at 3.01 Å"}, "shortest_distances_of_other_pairs_Å": {"Ag–Sr": 3.6}, "lowest_mixture_of_other_formulas": [{"formula": "Ag2S", "space_group": "P2_1/c", "share_of_atoms": 0.375, "formation_energy_eV_per_atom": -0.107, "structure_is_from": "the Materials Project"}, {"formula": "SrBr2", "space_group": "P4/n", "share_of_atoms": 0.375, "formation_energy_eV_per_atom": -2.424, "structure_is_from": "the Materials Project"}, {"formula": "SrS", "space_group": "Fm-3m", "share_of_atoms": 0.25, "formation_energy_eV_per_atom": -2.489, "structure_is_from": "the Materials Project"}], "energy_above_that_mixture_meV_per_atom": 35}, "structure": {"cell": {"a": 4.331, "c": 39.82}, "sites": [["Ag", "6c", 0, 0, 0.1879], ["Sr", "6c", 0, 0, 0.4135], ["S", "6c", 0, 0, 0.1215], ["Br", "6c", 0, 0, 0.2952]], "relaxed_in": "r²SCAN+rVV10", "before_relaxation": {"source": "a calculated one from the Alexandria database", "space_group": "R-3m", "cell": {"a": 4.393, "c": 41.386}, "sites": [["Ag", "6c", 0, 0, 0.1878], ["Sr", "6c", 0, 0, 0.4163], ["S", "6c", 0, 0, 0.123], ["Br", "6c", 0, 0, 0.291]]}}, "notes_on_the_results": {"notes": ["Through its 4 S, Ag shares edges with 3 Ag and 3 Sr, and corners with 6 Ag (Ag–S–Ag 108°) and 6 Sr. Through its 3 S and 3 Br, Sr shares edges with 3 Ag and 6 Sr, and corners with 6 Ag.", "The strongest bonds, judged by their lengths, form layers, and the shortest contact between those is Br–Br at 3.94 Å.", "The formation energy is relative to fcc Ag, fcc Sr (ferromagnetic in r²SCAN+rVV10, unlike the real metal; the moments lower that metal by about 8 meV per Sr atom), orthorhombic S₈ and solid Br₂.", "No moments survive from a start with parallel spins.", "The band gap is indirect, from a point near k = (0.04, 0.04, 0.17) to Γ. At their nearest, the two edges' k-points lie 0.12 Å⁻¹ apart. The least direct gap lies at Γ. Here k is in the reciprocal axes of the conventional cell."]}, "run_times": {"relaxation_and_ground_state": ["The learned potential PET-MAD, first guess at the structure, which DFT may not use (8 atoms): 9 s on 4 vCPUs (AMD EPYC).", "r²SCAN+rVV10 single point (8 atoms, 49 k-points, spin-polarised): 11 s on 4 vCPUs (Intel Xeon).", "r²SCAN+rVV10 relaxation (8 atoms, 49 k-points, 6 steps): 12 s on 4 vCPUs (Intel Xeon).", "r²SCAN+rVV10 relaxation (8 atoms, 196 k-points, 2 steps): 7 s on 16 vCPUs (Intel Xeon).", "r²SCAN+rVV10 single point with band energies, 4 runs (8 atoms, 64 k-points): from 6 s (bands at 3 k-points) to 16 s (bands at 15 k-points) on 4 vCPUs (Intel Xeon), summing to 43 s.", "Together these used 6.9 vCPU-minutes."]}}